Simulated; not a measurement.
{"what": "Modifying a surface, as before an etch: O replaced by S, on bare rutile GeO₂(110)", "coverage": "3 exchanges in the cell, which is 2.8 per nm², or 1/2 for each (1×1) cell of the unreconstructed face", "series": "The coverage changes, through 1, 2, 3, 4, 6 and 9 in the cell.", "method": "Plane-wave PAW DFT in our DFT code, with a smooth cutoff centred on 570 eV, a Γ-centred 2×2 mesh, a dipole correction, and Gaussian smearing of 0.02 eV, extrapolated to zero. Slabs and gases were relaxed in r²SCAN+rVV10. RPBE, rev-vdW-DF2 and HSE06 are single points on the r²SCAN+rVV10 structures and lattice, and of those only rev-vdW-DF2 has dispersion. The cell keeps the untreated lattice, so a modified layer can be strained. Energies have no zero-point, thermal or spin–orbit terms, and none is a barrier. Each slab's energy had a search for lower electronic states, spin-polarised ones included (a lighter one in HSE06). Each gas is the lowest of a few shapes, in each functional's own lowest spin, which needn't be the measured ground state.", "starting_surface": "Ge₄₈O₉₆, over 107.1 Å². The slab was cut from the bulk crystal, with 4 trilayers, of which the lowest 2 are held. Its back is bare and relaxed. Binding on this face changes with the number of layers. On the bare slab, split water is bound about 0.1 eV (7%) more weakly than with five or six.", "search": "Basin hopping with short anneals, on the learned potentials PET-MAD-XS and PET-MAD-S (1.6), which have no spin, tried 6,838 structures, with the added atoms on the surface, in its bonds and beneath it. The lowest structures at a lower coverage (repeated at other sites) were also tried here, first on a learned potential. The surface's own atoms could move, but none was added or lost beyond the exchange, which fixes only the net composition. A structure didn't count if a molecule had come off, if two like added atoms had bonded, if one lay among the held atoms, or if it stood over 6 Å above the starting top. DFT calculated 15 of them and relaxed 8, with PET-MAD-S choosing the optimiser's steps. The lowest in this cell needn't be the real surface's form, nor one that it can reach.", "known_errors": "This surface's values haven't been checked against measurements. On elemental metals, r²SCAN+rVV10 overbound 14 measured adatoms by a mean 12% of their bonds (0.41 eV), and RPBE erred by 5%. Against nine measured enthalpies of reactions among main-group gases, the bare electronic energies were off by a mean 2% (0.16 eV) in r²SCAN+rVV10, 8% in RPBE, 5% in rev-vdW-DF2 and 2% in HSE06. Against four of tungsten's fluorides, which also lack spin–orbit coupling, r²SCAN+rVV10 overbound by a mean 7% (0.9 eV). Removal energies haven't been checked against measurements, and aren't etch rates. They can jump by several eV between coverages, with how well the hole heals. Of about 1,600 whose remaining atoms another calculation also reached, a fifth were over 10% lower with the rest in its lowest known form. RPBE's removal energies can be far below the others'. In one test each on Si, TiN and HfO₂, relaxing the slabs in RPBE at its own volume raised them by 1, 5 and 19% (up to 0.65 eV), which closed under a fifth of that difference. A second search, twice as hard and from another seed, ended over 0.05 eV a cell above or below the first in 3 of 78 plain overlayers, and in 33 of 76 rebuilt layers. Those 33 differed by a median 3% of the mean reaction energy (0.04 eV), and four by over 10%. On the same structures and one k-point, VASP differed from our DFT code by a mean 0.7% in both 173 reaction energies (0.01 eV) and 100 removal energies (0.03 eV).", "lowest_structure_in_r²SCAN+rVV10": "The added atoms lie on the surface, and break none of its back bonds.", "reaction_energies_eV (negative is downhill)": [{"reaction": "O(surface) + H₂S(g) → S(surface) + H₂O(g)", "mean_from_the_starting_surface": {"r²SCAN+rVV10": 0.13, "RPBE": 0.24, "rev-vdW-DF2": 0.09, "HSE06": 0.11}, "methods_on_its_sign": "they agree", "mean_from_2_to_3_in_the_cell": {"r²SCAN+rVV10": 0.3, "RPBE": 0.4, "rev-vdW-DF2": 0.24, "HSE06": 0.28}}, {"reaction": "O(surface) + 1/2 S₂(g) → S(surface) + 1/2 O₂(g)", "mean_from_the_starting_surface": {"r²SCAN+rVV10": 1.8, "RPBE": 1.84, "rev-vdW-DF2": 1.74, "HSE06": 1.78}, "methods_on_its_sign": "they agree"}], "the_modified_layer": {"about": "All in r²SCAN+rVV10, as means over each group. For the surface's own atoms, two numbers are the values before and after the modification. Bonds are judged by distance. A back bond joins two of the starting surface's atoms, other than H and terminal groups, and counts as broken once it's 25% longer or another atom has gone into it. ICOHP (more negative for a stronger covalent bond, and not a bond energy) and the bond order ICOBI come from our DFT code's own, still provisional projection, and compare only between bonds of the same elements. Bader's charges are left out where their basins are in doubt. Löwdin's depend on the projection, and show only trends.", "added_atoms": [{"atoms": "3 S, bonded to 2 Ge", "height_over_those_Å": 1.65, "Bader_charge_e": -0.79, "Löwdin_charge_e": -0.28, "S–Ge": {"length_Å": 2.202, "ICOHP_eV": -6.44, "ICOBI": 0.85}}], "lowest_and_highest_added_atom_over_the_starting_top_Å": [0.59, 0.59], "mean_distance_to_the_nearest_like_added_atom_Å": {"S": 5.74}, "the_surface's_atoms": [{"atoms": "6 Ge, bonded to 1 S of the added atoms", "rise_Å": 0.01, "Bader_charge_e": [2.55, 2.35], "change_of_Löwdin_charge_e": -0.21, "back_bonds_an_atom": {"before": 6.0, "kept": 5.0, "lost_in_the_exchange": 1.0}, "kept_back_bonds": {"to": "O", "length_Å": [1.935, 1.928], "ICOHP_eV": [-5.2, -5.16], "ICOBI": [0.487, 0.484]}}], "broken_back_bonds_in_the_cell": 0}, "levels_eV": {"about": "The edges are the highest filled and lowest empty levels on the mesh, from the vacuum over the top face. The whole slab's are often states of its untreated back, so the upper half's take only levels with a third or more of their weight above about the starting slab's middle, and can jump by 1 eV or more as a level crosses that share. They are a thin slab's, which may be surface states, and aren't the bulk's ionisation energy or electron affinity.", "edges": {"r²SCAN+rVV10": {"before": {"whole_slab": [-8.27, -5.98], "upper_half": [-8.28, -5.98]}, "after": {"whole_slab": [-7.12, -5.88], "upper_half": [-7.12, -5.88]}}, "HSE06": {"before": {"whole_slab": [-9.12, -5.65], "upper_half": [-9.13, -5.65]}, "after": {"whole_slab": [-7.64, -5.53], "upper_half": [-7.64, -5.53]}}}, "rise_of_the_vacuum_level_over_the_held_atoms'_potential": {"r²SCAN+rVV10": -0.04, "RPBE": -0.03, "rev-vdW-DF2": -0.12, "HSE06": -0.06}}, "other_structures": {"others_that_r²SCAN+rVV10_relaxed_to_within_0.01_to_0.2_eV_a_cell": 1, "some_with_other_sites_or_bonds (which needn't be the next lowest)": [{"r²SCAN+rVV10_energy_above_this_one_eV_a_cell": 1.1, "added_atoms": "3 S bonded to 2 Ge. Broken bonds of the surface's own: 3."}]}, "structure": {"about": "Relaxed in r²SCAN+rVV10, in Cartesian Å, and without its 102 deepest atoms.", "cell": [[10.619, 0.0, 0.0], [3.333, 10.083, 0.0], [0.0, 0.0, 31.0]], "added": ["S 4.65 3.36 14.52", "S 13.95 10.08 14.52", "S 9.30 6.72 14.52"], "others": ["O 2.32 1.68 13.93", "O 6.97 5.04 13.93", "O 11.62 8.40 13.93", "Ge 1.18 0.85 12.87", "Ge 5.83 4.22 12.87", "Ge 10.48 7.58 12.87", "Ge 3.47 2.51 12.87", "Ge 8.12 5.87 12.87", "Ge 12.77 9.23 12.87", "O 10.64 2.43 12.72", "O 2.33 4.10 12.72", "O 4.67 5.79 12.72", "O 9.32 9.15 12.72", "O 8.30 0.74 12.72", "O 6.98 7.46 12.72", "O 9.27 4.29 12.72", "O 11.62 5.98 12.72", "O 3.31 7.65 12.72", "O 5.65 9.34 12.72", "O 4.62 0.93 12.72", "O 6.97 2.62 12.72", "Ge 8.80 2.51 12.44", "Ge 11.11 4.21 12.44", "Ge 2.83 5.87 12.44", "Ge 5.15 7.57 12.44", "Ge 7.48 9.23 12.44", "Ge 6.46 0.85 12.44", "O 10.62 0.00 11.55", "O 4.65 3.36 11.55", "O 9.30 6.72 11.55", "O 2.32 1.68 11.49", "O 6.97 5.04 11.49", "O 11.62 8.40 11.49", "O 8.80 2.52 10.65", "O 11.12 4.20 10.65", "O 2.83 5.88 10.65", "O 5.15 7.56 10.65", "O 7.48 9.24 10.65", "O 6.47 0.84 10.65"]}, "run_times": ["r²SCAN+rVV10 relaxation of the starting surface in our DFT code, with other functionals' single points (144 atoms): 1,311 s on 16 vCPUs (Intel Xeon).", "r²SCAN+rVV10 relaxations of a gas in our DFT code, with other functionals' single points, 4 runs (2 to 3 atoms): 143 to 800 s each on 8 vCPUs (AMD EPYC).", "relaxations with the treatment undone, on the learned potential PET-MAD-S (1.6): 176 s on 16 vCPUs (Intel Xeon Platinum 8124M).", "HSE06 single points in our DFT code, from r²SCAN+rVV10's states, 2 runs (144 atoms): 51 to 56 s each on one H100.", "basin hopping on the learned potentials PET-MAD-XS and PET-MAD-S (1.6), 2 runs (144 atoms): 1,283 to 1,433 s each on 16 vCPUs (AMD EPYC, Intel Xeon).", "r²SCAN+rVV10 relaxations of a coverage's candidates in our DFT code, with other functionals' single points (144 atoms): 2,129 s on 16 vCPUs (AMD EPYC).", "relaxations with a learned potential, and not DFT, 2 runs (144 atoms): 1 to 3 s each on one shared H100."]}